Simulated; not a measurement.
{"formula": "Ni2ZrAl", "space_group": "Fm-3m", "property": "cell", "units": {"volume": "Å³ per atom", "a": "Å"}, "notes": ["A calculated cell leaves out zero-point and thermal expansion, unless its method names them.", "The starting structure is a calculated one from the Materials Project, with 4 atoms in the primitive cell.", "Each ground state has the lowest of a few collinear magnetic orders, which needn't be the real crystal's.", "A method without structure_from relaxed the crystal itself. Its time sums all of its runs on this crystal, with any search of magnetic orders. A method with structure_from starts from that ground state, whose runs its time leaves out, and so does one with relaxed_again_from, which then relaxes the crystal by its own method. Runs on elements and free atoms, which many crystals share, are mostly left out too. Machines differ, so like runs' times can differ severalfold. K-points are counted before symmetry."], "calculated": {"learned potentials": [{"method": "MACE-MPA-0 (a learned potential that was trained on PBE), at its own relaxed structure and not DFT's", "program": "UPET 0.3.1; MACE 0.3.16; ASE 3.30", "calculation": "a look by learned potentials", "values": {"volume": 14.39}, "vCPU_hours": 0.7, "longest_run": "The learned potentials MACE-MPA-0, PET-MAD, PET-OMat and PET-OMATPES, relaxation in each (68 atoms): 83 s on 4 vCPUs (Intel Xeon)", "time_is_shared_with": ["PET-OMATPES", "PET-OMat"]}, {"method": "PET-OMat (a learned potential that was trained on PBE), at its own relaxed structure and not DFT's", "program": "UPET 0.3.1; MACE 0.3.16; ASE 3.30", "calculation": "a look by learned potentials", "values": {"volume": 14.27}, "vCPU_hours": 0.7, "longest_run": "The learned potentials MACE-MPA-0, PET-MAD, PET-OMat and PET-OMATPES, relaxation in each (68 atoms): 83 s on 4 vCPUs (Intel Xeon)", "time_is_shared_with": ["PET-OMATPES", "MACE-MPA-0"]}, {"method": "PET-OMATPES (a learned potential that was trained on r²SCAN), at its own relaxed structure and not DFT's", "program": "UPET 0.3.1; MACE 0.3.16; ASE 3.30", "calculation": "a look by learned potentials", "values": {"volume": 14.05}, "vCPU_hours": 0.7, "longest_run": "The learned potentials MACE-MPA-0, PET-MAD, PET-OMat and PET-OMATPES, relaxation in each (68 atoms): 83 s on 4 vCPUs (Intel Xeon)", "time_is_shared_with": ["PET-OMat", "MACE-MPA-0"]}], "the local density approximation": [{"method": "LDA", "program": "our DFT code", "values": {"volume": 13.49, "a": 5.999}, "magnetic_order": "none", "vCPU_hours": 0.076, "longest_run": "Our DFT code, LDA relaxation (4 atoms, 16×16×16 k-mesh, 4 steps): 9 s on 4 vCPUs (AMD EPYC)"}], "GGAs": [{"method": "AM05", "program": "VASP 6.6.1", "values": {"volume": 13.86, "a": 6.053}, "magnetic_order": "none"}, {"method": "BLYP", "program": "our DFT code", "values": {"volume": 14.92, "a": 6.203}, "magnetic_order": "none", "vCPU_hours": 0.09, "longest_run": "Our DFT code, BLYP relaxation (4 atoms, 15×15×15 k-mesh, 4 steps): 7 s on 4 vCPUs (AMD EPYC)"}, {"method": "PBE", "program": "VASP 6.6.1", "values": {"volume": 14.4, "a": 6.131}, "magnetic_order": "none"}, {"method": "PBE", "program": "our DFT code", "values": {"volume": 14.39, "a": 6.129}, "magnetic_order": "none", "vCPU_hours": 0.093, "longest_run": "Our DFT code, PBE single point (8 atoms, 256 k-points, spin-polarised, light settings): 7 s on 4 vCPUs (AMD EPYC)"}, {"method": "PBEsol", "program": "our DFT code", "values": {"volume": 13.88, "a": 6.056}, "magnetic_order": "none", "vCPU_hours": 0.094, "longest_run": "Our DFT code, PBEsol single point (8 atoms, 256 k-points, spin-polarised, light settings): 7 s on 4 vCPUs (AMD EPYC)"}, {"method": "PBEsol", "program": "VASP 6.6.1", "values": {"volume": 13.9, "a": 6.058}, "magnetic_order": "none"}, {"method": "revPBE", "program": "our DFT code", "values": {"volume": 14.63, "a": 6.163}, "magnetic_order": "none", "vCPU_hours": 0.11, "longest_run": "Our DFT code, revPBE single point (8 atoms, 256 k-points, spin-polarised, light settings): 7 s on 4 vCPUs (AMD EPYC)"}, {"method": "RPBE", "program": "our DFT code", "values": {"volume": 14.72, "a": 6.175}, "magnetic_order": "none", "vCPU_hours": 0.1, "longest_run": "Our DFT code, RPBE single point (8 atoms, 256 k-points, spin-polarised, light settings): 8 s on 4 vCPUs (AMD EPYC)"}], "GGAs with dispersion forces": [{"method": "BEEF-vdW", "program": "VASP 6.6.1", "values": {"volume": 14.53, "a": 6.149}, "magnetic_order": "none"}, {"method": "optB86b-vdW", "program": "VASP 6.6.1", "values": {"volume": 14.13, "a": 6.092}, "magnetic_order": "none"}, {"method": "optB88-vdW", "program": "VASP 6.6.1", "values": {"volume": 14.32, "a": 6.119}, "magnetic_order": "none"}, {"method": "PBE+D3", "program": "our DFT code", "values": {"volume": 13.9, "a": 6.059}, "magnetic_order": "none", "vCPU_hours": 0.1, "longest_run": "Our DFT code, PBE+D3 relaxation (4 atoms, 16×16×16 k-mesh, 4 steps): 8 s on 4 vCPUs (AMD EPYC)"}, {"method": "rev-vdW-DF2", "program": "VASP 6.6.1", "values": {"volume": 14.16, "a": 6.097}, "magnetic_order": "none"}, {"method": "revPBE+D3", "program": "our DFT code", "values": {"volume": 13.7, "a": 6.029}, "magnetic_order": "none", "vCPU_hours": 0.1, "longest_run": "Our DFT code, revPBE+D3 single point (8 atoms, 256 k-points, spin-polarised, light settings): 8 s on 4 vCPUs (AMD EPYC)"}, {"method": "rVV10", "program": "VASP 6.6.1", "values": {"volume": 14.57, "a": 6.154}, "magnetic_order": "none"}, {"method": "vdW-DF-cx", "program": "VASP 6.6.1", "values": {"volume": 13.99, "a": 6.072}, "magnetic_order": "none"}, {"method": "vdW-DF2", "program": "VASP 6.6.1", "values": {"volume": 15.22, "a": 6.244}, "magnetic_order": "none"}, {"method": "vdW-DF3-opt2", "program": "VASP 6.6.1", "values": {"volume": 14.12, "a": 6.09}, "magnetic_order": "none"}], "meta-GGAs": [{"method": "LAK", "program": "VASP 6.6.1", "values": {"volume": 14.73, "a": 6.177}, "magnetic_order": "antiferromagnetic"}, {"method": "MS2", "program": "VASP 6.6.1", "notes": ["In our tests on magnetic metals, MS2's runs in VASP on one structure settled in states up to 0.17 eV per atom apart."], "values": {"volume": 14.02, "a": 6.076}, "magnetic_order": "antiferromagnetic"}, {"method": "OFR2", "program": "VASP 6.6.1", "values": {"volume": 13.96, "a": 6.067}, "magnetic_order": "none"}, {"method": "revTPSS", "program": "VASP 6.6.1", "values": {"volume": 13.92, "a": 6.062}, "magnetic_order": "none"}, {"method": "r²SCAN", "program": "our DFT code", "values": {"volume": 14.07, "a": 6.083}, "magnetic_order": "none", "vCPU_hours": 0.17, "longest_run": "Our DFT code, r²SCAN single point (8 atoms, 256 k-points, spin-polarised, light settings): 16 s on 4 vCPUs (AMD EPYC)"}, {"method": "r²SCAN", "program": "VASP 6.6.1", "values": {"volume": 14.06, "a": 6.081}, "magnetic_order": "none"}, {"method": "r²SCAN", "program": "ABINIT 10.8.3", "values": {"volume": 14.11, "a": 6.089}, "magnetic_order": "none"}, {"method": "r²SCAN+D3", "program": "our DFT code", "values": {"volume": 13.86, "a": 6.053}, "magnetic_order": "none", "vCPU_hours": 0.1, "longest_run": "Our DFT code, r²SCAN+D3 relaxation (4 atoms, 16×16×16 k-mesh, 4 steps): 12 s on 4 vCPUs (AMD EPYC)"}, {"method": "r²SCAN+D4", "program": "our DFT code", "values": {"volume": 13.98, "a": 6.07}, "magnetic_order": "none", "vCPU_hours": 0.12, "longest_run": "Our DFT code, r²SCAN+D4 single point (8 atoms, 256 k-points, spin-polarised, light settings): 11 s on 4 vCPUs (AMD EPYC)"}, {"method": "r²SCAN+rVV10", "program": "our DFT code", "values": {"volume": 13.96, "a": 6.068}, "magnetic_order": "none", "vCPU_hours": 0.14, "longest_run": "Our DFT code, r²SCAN+rVV10 single point (8 atoms, 256 k-points, spin-polarised, light settings): 10 s on 4 vCPUs (AMD EPYC)"}, {"method": "r²SCAN-L", "program": "VASP 6.6.1", "caution": "Some of these results are doubtful; see the notes after them.", "values": {"volume": 14.21, "a": 6.103}, "magnetic_order": "none", "notes_on_the_results": {"notes": ["No lower state came from starting with parallel or opposed spins. But a rougher run with a net moment of 1 μB held in the primitive cell lay 24 meV per atom lower, so a state with moments probably lies lower."]}}], "hybrid functionals": [{"method": "B3LYP", "program": "our DFT code", "values": {"volume": 14.51, "a": 6.145}, "magnetic_order": "none", "vCPU_hours": 1.3, "longest_run": "Our DFT code, B3LYP single point (4 atoms, 7×7×7 k-mesh, spin-polarised): 85 s on 16 vCPUs (Intel Xeon)"}, {"method": "HSE06", "program": "our DFT code", "values": {"volume": 14.07, "a": 6.083}, "magnetic_order": "ferromagnetic", "vCPU_hours": 2.4, "longest_run": "Our DFT code, HSE06 relaxation (4 atoms, 7×7×7 k-mesh, spin-polarised, 2 steps): 3.0 min on 16 vCPUs (Intel Xeon)"}, {"method": "HSE06+D3", "program": "our DFT code", "values": {"volume": 13.46, "a": 5.994}, "magnetic_order": "ferromagnetic", "vCPU_hours": 2.2, "longest_run": "Our DFT code, HSE06+D3 single point (4 atoms, 7×7×7 k-mesh, spin-polarised): 2.6 min on 16 vCPUs (AMD EPYC)"}, {"method": "HSEsol", "program": "our DFT code", "values": {"volume": 13.74, "a": 6.035}, "magnetic_order": "ferromagnetic", "vCPU_hours": 3.0, "longest_run": "Our DFT code, HSEsol relaxation (4 atoms, 7×7×7 k-mesh, spin-polarised, 4 steps): 3.8 min on 16 vCPUs (AMD EPYC)"}, {"method": "PBE0", "program": "our DFT code", "values": {"volume": 14.06, "a": 6.082}, "magnetic_order": "none", "vCPU_hours": 1.3, "longest_run": "Our DFT code, PBE0 single point (4 atoms, 7×7×7 k-mesh, spin-polarised): 96 s on 16 vCPUs (AMD EPYC)"}, {"method": "r²SCAN0", "program": "our DFT code", "values": {"volume": 13.97, "a": 6.068}, "magnetic_order": "ferromagnetic", "vCPU_hours": 2.2, "longest_run": "Our DFT code, r²SCAN0 relaxation (4 atoms, 7×7×7 k-mesh, spin-polarised, 4 steps): 3.4 min on 16 vCPUs (AMD EPYC)"}, {"method": "r²SCANh", "program": "our DFT code", "values": {"volume": 14.01, "a": 6.075}, "magnetic_order": "ferromagnetic", "vCPU_hours": 1.4, "longest_run": "Our DFT code, r²SCANh relaxation (4 atoms, 7×7×7 k-mesh, spin-polarised, 4 steps): 1.8 min on 16 vCPUs (Intel Xeon)"}]}, "without_a_value": [{"methods": ["SCAN in VASP"], "why": "Our set-up doesn't run it."}, {"methods": ["PBE+U in our DFT code"], "why": "Our set-up doesn't run it: PBE+U's Hubbard U and elements' energies were fitted to oxides, and don't hold in an alloy."}]}